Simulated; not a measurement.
{"formula": "CaIn5", "space_group": "Immm", "property": "Bader charges", "method": {"name": "r²SCAN, with Bader's analysis of the density", "program": "our DFT code", "known_error": "In our tests on over 100 crystals, our DFT code's and VASP's mean charges of an element differed by 0.01 e in the median, and by about 0.3 e at most, in perchlorates, where our DFT code's match a calculation with all the electrons."}, "notes": ["Sites are numbered by element in the order of the structure's list, and are given only where an element's atoms differ by 0.05 e or more.", "A Bader charge is not an oxidation state: in a salt it's usually smaller, and in an alloy it also counts how the atoms share the space.", "Our own script averages the atoms' charges, and gives any maximum of the density on a bond between two like atoms of a non-metal or metalloid to those atoms.", "Electrons between the atoms, as in an electride, count as an atom's unless the density has a maximum there."], "structure": {"cell": {"a": 5.16, "b": 6.559, "c": 9.259}, "sites": [["Ca", "2a", 0, 0, 0], ["In", "2d", 0.5, 0, 0.5], ["In", "8l", 0, 0.2474, 0.3337]], "relaxed_in": "r²SCAN", "starting_structure": "a calculated one from the Alexandria database"}, "values": {"mean_charges_e": {"Ca": 1.32, "In": -0.26}, "charges_of_unlike_sites_e": {"In1": -0.12, "In2": -0.3}, "mean_basin_volumes_Å3": {"Ca": 15.1, "In": 28.3}}, "ground_state": {"method": "r²SCAN", "program": "our DFT code", "energy_above_hull_meV_per_atom": 35, "magnetic_order": "none"}, "run_times": {"this_property": ["Our DFT code, r²SCAN single point with Bader charges (6 atoms, 576 k-points): 21 s on 4 vCPUs (AMD EPYC)."]}}